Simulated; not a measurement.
{"material": "amorphous SiO₂/largely crystalline HfO₂ with an oxide layer of 75% Tm and 25% C", "family": "dipole layers between amorphous silica and largely crystalline hafnia", "design": {"dopant": "Tm", "codopant": "C", "share": 25}, "added_cations_1e14_per_cm2": {"C": 1.81, "Tm": 5.44}, "method": "Learned potentials made this structure. NEP89 quenched the two films, and PET-MAD relaxed them, and then, with every mass set to 25 u, melted the middle of the stack at 5000 K, held it at 3200 K for 4.5 ps, cooled it to 1400 K in 9 ps and then to 100 K, and relaxed it. r²SCAN in our DFT code at 500 eV (PAW, Γ point, dipole correction) then relaxed it for up to 12 steps, towards 0.12 eV/Å. Atoms tagged 0 stayed where the potentials put them, and those tagged 2 moved as one body. The undoped stacks' and crystalline oxides' values were calculated beforehand in our DFT code, with the same PAW files. A threshold shift is the vacuum step of a blank, which is the same stack with a layer of HfO₂, less this stack's. The learned potential is poor for open 4f shells, so it melted Lu in place of Tm, and only the DFT relaxation tells the two apart. There Tm is trivalent, with its 4f electrons held in the core, so their levels are left out of the gap. In trials with C alone, no chain of bonds joined the silica to the hafnia in 12 of 16 cells. The shift of such a cell is that of two separate faces with the oxide between them, and not of a bonded gate stack. About half of the carbon was free CO₂.", "check_against_measurements": "This method missed its check: for six elements, differences between mean shifts were 0.32 V off, where 0.25 was allowed and predicting no change gives 0.44. That supports a large change's direction, and not its size. The other quantities are unchecked. No measured shift was compared for C. No measured shift was compared for Tm.", "limits": "There is no silicon channel, gate metal or fixed charge, and the layer was put at the interface by hand. The potentials have no explicit long-range electrostatics. PET-MAD's energies favour large dipoles more than r²SCAN's do, so it probably exaggerates differences between layers. The slab's free faces can set its gap. The melt's height is fixed by an assumed volume for each oxide, which the added thickness mostly repeats.", "note": "This is one small glass. Its step scatters from glass to glass by 0.6 to 1.2 V, depending on the layer, so only the mean of many is a prediction. A state's shares are as our DFT code divides it among the atoms, and another division would give other shares.", "caution": "Some of these results are doubtful; see the notes after them.", "zero_of_the_shifts": "The blank only adds HfO₂ to HfO₂, which should shift nothing, yet its vacuum step lies 0.26 ± 0.05 V from that of the stack with no layer, for an unknown cause. So the zero of these shifts is unsure by about that much, and those from the blank were mostly more negative than the measured ones.", "threshold_shift_of_all_cells_V": {"mean": -0.318, "standard_error": 0.092, "cells": 124, "mean_from_the_stack_with_no_layer": -0.047}, "r2SCAN": {"vacuum_step_hafnia_less_silica_eV": -1.23, "slab_gap_eV": 3.938, "highest_filled_state_shares": {"Si": 0.0, "O": 0.96, "Hf": 0.01, "Tm": 0.02, "C": 0.01}, "lowest_empty_state_shares": {"Si": 0.0, "O": 0.38, "Hf": 0.62, "Tm": 0.0, "C": 0.0}, "threshold_shift_V": -0.683, "largest_force_left_eV_per_angstrom": 0.186, "dopants": {"C": {"effective_coordination_number": 2.96, "oxygen_bond_angstrom": 1.281, "share_of_its_oxygens_on_Si": 0.0, "share_of_its_oxygens_on_Hf": 0.33}, "Tm": {"effective_coordination_number": 5.16, "oxygen_bond_angstrom": 2.211, "share_of_its_oxygens_on_Si": 0.37, "share_of_its_oxygens_on_Hf": 0.59}}, "Si_O_Si_bridges": 43, "oxygens_on_one_Si": 10, "O_O_bonds": 0}, "structure_from_the_learned_potentials": {"cell_angstrom": [10.5, 10.5, 30.0], "elements": "Si Si O O O O Si Si O Si Si Si O O Si O O O O O Si Si Si O Si Si O O Si Si O Si O O O O O Si Si O O O O O O O O O O O Si O Si O O O Si O O O Si O O O O O O O O Si Si O O O O O O O O Hf Hf O Hf Hf O O Hf O O Hf Hf O O O Hf O O O O O O O Hf O O Hf Hf Hf Hf O O Hf Hf O O O Hf Hf O O O O O O Hf O O Hf Hf O O O O Hf O O Hf O O O Hf O Hf O O Tm O O O O C C O Tm O O Tm O O O O Tm Tm Tm O", "tags": "010100010111011111010101011000001110111100011011101101011010000110011010122222112222222112211212121211111112222112212221112122121212211111221111111111111111111111111", "positions_angstrom": [[0.085, 1.847, 6.541], [1.378, 8.557, 9.624], [5.733, 1.923, 9.204], [3.464, 3.937, 12.697], [9.48, 2.924, 5.91], [9.494, 8.159, 6.481], [8.336, 3.964, 6.537], [3.122, 0.0, 11.443], [6.788, 7.422, 6.251], [2.702, 3.053, 11.502], [5.759, 1.429, 10.81], [2.979, 5.583, 17.273], [6.843, 3.628, 5.962], [1.902, 6.954, 12.751], [3.323, 7.869, 12.959], [2.57, 1.466, 11.864], [4.408, 7.158, 11.997], [10.418, 0.159, 13.891], [8.656, 5.58, 6.432], [9.158, 8.849, 16.359], [0.212, 9.227, 6.832], [10.184, 4.044, 11.674], [4.4, 2.756, 8.809], [9.296, 3.189, 12.658], [8.275, 7.118, 6.913], [6.916, 7.836, 9.64], [2.238, 9.755, 10.307], [4.267, 8.167, 5.47], [3.259, 9.254, 6.22], [3.869, 7.798, 8.588], [1.657, 8.867, 6.109], [5.261, 3.991, 6.223], [5.129, 3.003, 14.462], [6.882, 6.802, 10.904], [3.586, 7.556, 14.512], [4.216, 2.88, 5.598], [6.603, 7.54, 13.41], [8.276, 0.124, 10.501], [5.983, 6.655, 12.285], [3.513, 3.23, 10.094], [1.594, 2.156, 5.992], [10.28, 0.24, 6.345], [2.362, 7.375, 9.016], [5.283, 8.07, 9.437], [3.108, 9.447, 12.685], [8.092, 7.309, 8.533], [8.669, 1.31, 9.496], [1.261, 3.686, 11.507], [5.513, 2.654, 11.827], [3.715, 9.208, 7.79], [5.09, 3.664, 13.013], [7.555, 9.318, 9.903], [5.203, 6.975, 6.149], [5.824, 5.08, 12.756], [8.313, 3.641, 8.117], [9.516, 10.2, 11.46], [9.526, 9.623, 13.001], [0.012, 2.103, 8.143], [0.454, 7.788, 10.682], [4.516, 6.73, 7.589], [3.172, 1.799, 6.269], [5.078, 5.465, 5.523], [3.427, 1.845, 7.88], [10.176, 5.644, 12.039], [9.678, 3.78, 10.162], [3.462, 0.288, 5.713], [4.916, 3.97, 7.835], [8.225, 5.814, 20.837], [7.144, 0.862, 11.414], [9.313, 2.744, 9.011], [0.366, 7.077, 12.118], [0.502, 9.185, 8.451], [9.553, 3.342, 18.099], [4.313, 4.266, 22.718], [1.836, 2.511, 24.475], [4.645, 6.016, 24.529], [9.895, 2.509, 24.53], [1.837, 6.014, 24.476], [10.462, 2.337, 15.223], [4.109, 2.33, 16.186], [3.202, 9.513, 23.002], [7.085, 9.515, 24.474], [5.79, 7.762, 24.104], [0.539, 4.258, 24.105], [4.313, 0.764, 22.718], [1.785, 7.764, 22.517], [0.538, 7.76, 24.104], [3.311, 9.436, 20.793], [0.735, 3.034, 20.004], [0.541, 0.759, 24.105], [8.453, 9.512, 23.002], [3.903, 6.812, 17.813], [3.66, 0.574, 15.626], [9.565, 0.761, 22.717], [3.91, 7.782, 19.58], [7.036, 7.76, 22.517], [7.814, 0.919, 18.474], [1.836, 9.511, 24.475], [7.917, 4.319, 16.114], [7.087, 6.015, 24.477], [3.15, 1.766, 18.182], [0.998, 4.094, 14.317], [2.395, 4.258, 20.324], [2.911, 6.306, 20.828], [8.351, 1.313, 15.912], [7.731, 7.781, 20.19], [9.443, 4.048, 19.945], [3.202, 6.016, 23.003], [5.788, 0.762, 24.105], [4.644, 9.512, 24.529], [7.083, 2.511, 24.474], [10.298, 10.425, 16.073], [3.629, 0.776, 19.86], [9.896, 6.01, 24.527], [1.785, 4.263, 22.519], [4.159, 9.588, 18.34], [8.452, 2.509, 23.003], [8.453, 6.01, 23.002], [4.642, 2.516, 24.53], [8.351, 9.564, 20.944], [3.148, 2.4, 20.931], [0.438, 5.466, 20.391], [9.563, 4.258, 22.718], [9.658, 7.709, 19.454], [3.203, 2.515, 23.002], [7.035, 0.762, 22.518], [5.767, 6.806, 20.128], [5.788, 4.264, 24.106], [6.172, 4.827, 20.429], [7.033, 4.264, 22.519], [7.298, 4.003, 19.059], [1.785, 0.765, 22.517], [9.564, 7.761, 22.715], [6.035, 10.345, 17.788], [8.469, 2.492, 20.902], [5.819, 1.914, 17.138], [7.789, 2.666, 17.298], [5.589, 0.812, 19.887], [4.314, 7.764, 22.716], [9.895, 9.51, 24.529], [7.524, 0.791, 20.393], [1.807, 7.848, 19.003], [0.833, 7.336, 20.586], [6.854, 8.877, 18.837], [1.97, 2.847, 15.885], [1.049, 2.484, 17.959], [1.792, 6.251, 16.327], [2.2, 4.632, 18.331], [7.425, 6.453, 15.957], [3.804, 4.677, 16.181], [8.25, 5.57, 16.299], [0.965, 3.098, 15.092], [4.628, 0.272, 10.926], [3.454, 9.084, 16.194], [5.784, 9.336, 16.141], [10.014, 8.077, 13.074], [8.72, 1.652, 13.893], [8.088, 9.928, 13.663], [1.313, 9.092, 16.215], [9.389, 5.854, 16.81], [4.429, 4.323, 19.877], [0.178, 7.557, 17.325], [7.342, 8.416, 15.114], [2.653, 5.47, 14.52], [0.264, 0.629, 17.778]]}, "structure_after_r2SCAN": {"cell_angstrom": [10.5, 10.5, 30.0], "elements": "Si Si O O O O Si Si O Si Si Si O O Si O O O O O Si Si Si O Si Si O O Si Si O Si O O O O O Si Si O O O O O O O O O O O Si O Si O O O Si O O O Si O O O O O O O O Si Si O O O O O O O O Hf Hf O Hf Hf O O Hf O O Hf Hf O O O Hf O O O O O O O Hf O O Hf Hf Hf Hf O O Hf Hf O O O Hf Hf O O O O O O Hf O O Hf Hf O O O O Hf O O Hf O O O Hf O Hf O O Tm O O O O C C O Tm O O Tm O O O O Tm Tm Tm O", "tags": "010100010111011111010101011000001110111100011011101101011010000110011010122222112222222112211212121211111112222112212221112122121212211111221111111111111111111111111", "positions_angstrom": [[0.085, 1.847, 6.541], [1.395, 8.571, 9.622], [5.733, 1.923, 9.204], [3.511, 3.93, 12.679], [9.48, 2.924, 5.91], [9.494, 8.159, 6.481], [8.336, 3.964, 6.537], [3.155, -0.014, 11.44], [6.788, 7.422, 6.251], [2.736, 3.042, 11.502], [5.776, 1.402, 10.796], [3.268, 5.745, 17.329], [6.843, 3.628, 5.962], [1.998, 6.946, 12.753], [3.399, 7.871, 12.987], [2.62, 1.456, 11.871], [4.546, 7.223, 12.056], [10.541, 0.136, 13.804], [8.656, 5.58, 6.432], [9.439, 8.999, 16.335], [0.212, 9.227, 6.832], [10.23, 4.065, 11.64], [4.4, 2.756, 8.809], [9.314, 3.229, 12.617], [8.275, 7.118, 6.913], [6.928, 7.862, 9.635], [2.266, 9.764, 10.293], [4.267, 8.167, 5.47], [3.259, 9.254, 6.22], [3.869, 7.798, 8.588], [1.657, 8.867, 6.109], [5.261, 3.991, 6.223], [5.22, 3.132, 14.438], [6.977, 6.917, 10.958], [3.702, 7.577, 14.533], [4.216, 2.88, 5.598], [6.764, 7.391, 13.562], [8.282, 0.116, 10.488], [6.1, 6.678, 12.332], [3.531, 3.24, 10.09], [1.594, 2.156, 5.992], [10.28, 0.24, 6.345], [2.362, 7.375, 9.016], [5.287, 8.05, 9.442], [3.139, 9.44, 12.687], [8.092, 7.309, 8.533], [8.67, 1.329, 9.516], [1.286, 3.643, 11.488], [5.53, 2.62, 11.814], [3.715, 9.208, 7.79], [5.15, 3.688, 12.95], [7.541, 9.365, 9.814], [5.203, 6.975, 6.149], [5.9, 5.072, 12.631], [8.313, 3.641, 8.117], [9.521, 10.154, 11.428], [9.603, 9.602, 12.974], [0.012, 2.103, 8.143], [0.502, 7.816, 10.709], [4.516, 6.73, 7.589], [3.172, 1.799, 6.269], [5.078, 5.465, 5.523], [3.427, 1.845, 7.88], [10.251, 5.658, 11.992], [9.714, 3.798, 10.131], [3.462, 0.288, 5.713], [4.916, 3.97, 7.835], [8.478, 5.948, 20.846], [7.153, 0.829, 11.417], [9.313, 2.744, 9.011], [0.46, 7.072, 12.131], [0.502, 9.185, 8.451], [9.794, 3.559, 18.09], [4.569, 4.397, 22.723], [2.093, 2.641, 24.48], [4.902, 6.146, 24.534], [10.152, 2.639, 24.535], [2.093, 6.144, 24.481], [10.846, 2.298, 14.984], [4.327, 2.473, 16.218], [3.459, 9.643, 23.007], [7.342, 9.645, 24.479], [6.047, 7.892, 24.109], [0.795, 4.388, 24.11], [4.569, 0.894, 22.724], [2.042, 7.894, 22.522], [0.794, 7.89, 24.109], [3.584, 9.589, 20.801], [0.992, 3.175, 19.966], [0.798, 0.889, 24.11], [8.71, 9.642, 23.007], [4.154, 7.02, 17.818], [3.855, 0.709, 15.687], [9.822, 0.891, 22.722], [4.161, 7.943, 19.61], [7.292, 7.89, 22.522], [8.053, 1.091, 18.47], [2.093, 9.642, 24.48], [8.115, 4.485, 16.116], [7.343, 6.145, 24.482], [3.392, 1.996, 18.167], [0.985, 4.296, 14.198], [2.653, 4.393, 20.351], [3.168, 6.457, 20.837], [8.647, 1.521, 15.898], [7.978, 7.926, 20.182], [9.694, 4.172, 19.973], [3.458, 6.146, 23.008], [6.044, 0.892, 24.11], [4.901, 9.642, 24.534], [7.34, 2.642, 24.479], [10.629, 10.536, 15.995], [3.859, 0.939, 19.832], [10.152, 6.14, 24.532], [2.042, 4.393, 22.524], [4.383, 9.762, 18.336], [8.708, 2.64, 23.008], [8.709, 6.14, 23.007], [4.899, 2.646, 24.536], [8.62, 9.689, 20.957], [3.398, 2.535, 20.938], [0.683, 5.602, 20.42], [9.819, 4.388, 22.724], [9.89, 7.808, 19.419], [3.459, 2.645, 23.007], [7.292, 0.892, 22.523], [6.031, 6.957, 20.11], [6.044, 4.394, 24.111], [6.425, 4.968, 20.44], [7.289, 4.394, 22.524], [7.534, 4.107, 19.091], [2.042, 0.895, 22.522], [9.82, 7.891, 22.72], [6.255, 10.524, 17.784], [8.731, 2.588, 20.905], [6.073, 2.046, 17.077], [8.038, 2.821, 17.302], [5.811, 1.014, 19.872], [4.57, 7.894, 22.721], [10.152, 9.64, 24.534], [7.754, 0.902, 20.38], [2.047, 7.988, 19.021], [1.065, 7.472, 20.59], [7.068, 9.132, 18.94], [2.2, 3.276, 15.719], [1.294, 2.747, 17.877], [2.054, 6.344, 16.377], [2.456, 4.819, 18.385], [7.585, 6.614, 16.386], [4.119, 4.799, 16.314], [8.476, 5.71, 16.38], [1.135, 3.272, 14.919], [4.657, 0.236, 10.911], [3.735, 9.157, 16.192], [6.038, 9.452, 16.165], [10.09, 8.058, 13.096], [8.854, 1.66, 13.85], [8.187, 9.925, 13.671], [1.585, 9.195, 16.216], [9.707, 5.973, 16.623], [4.688, 4.472, 19.9], [0.435, 7.674, 17.304], [7.57, 8.424, 15.188], [2.84, 5.414, 14.621], [0.557, 0.866, 17.653]]}, "notes_on_the_results": {"known_limit": "Where our DFT code holds a lanthanide's 4f shell in the core, it uses pslibrary's PAW files with an added f projector. That projector was set by agreement with VASP, so a repeat in VASP isn't wholly independent. "}, "run_times": ["melt and quench of 2 cells with the learned potential PET-MAD, 64 runs (165 atoms): 2,733 to 6,020 s each on 4 vCPUs (AMD EPYC).", "r²SCAN relaxation in our DFT code, 126 runs (165 atoms): 150 to 1,183 s each on 16 vCPUs (AMD EPYC, Intel Xeon).", "HSE06 single point in our DFT code, 4 runs (165 atoms): 540 to 1,807 s each on 16 vCPUs (AMD EPYC, Intel Xeon)."]}